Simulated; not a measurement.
{"formula": "Ca12Al14O33", "space_group": "I-4", "property": "the electronic and static permittivities, Born charges and optical vibrations at Γ", "method": {"name": "the dielectric response, starting from the crystal as relaxed in HSEsol", "program": "our DFT code", "run_in": "HSEsol", "as_run": ["Our DFT code calculated the response to a field and the vibrations at Γ by perturbation theory in HSEsol, for the relaxed crystal. The force constants come from a coarser k-mesh than usual, and are corrected by the change that r²SCAN shows between the two."], "by_quantity": ["birefringence: HSEsol, of the electrons alone, at long wavelengths; in size", "refractive index: HSEsol, of the electrons alone, at long wavelengths"], "in_general": "Perturbation theory gives the electronic permittivity and, except in most magnets, the Born charges. Where it can't take the ground state's functional, another stands in. Harmonic vibrations give the ions' part. Against measurements, r²SCAN's electronic permittivity was typically 5% off (HSE06's 2%), at worst 31% high or 66% low, and the top frequency 3%. Across 120 crystals, r²SCAN's static permittivity was typically 4% off below 20, and 21% above. Our DFT code gives the electrons' response and force constants. A repeat uses VASP. Our own scripts take slopes where runs give only forces or Berry phases, impose symmetry and sum rules, find the modes, and apply Gonze and Lee's formulas.", "caveats": ["The real crystal has an extra oxide ion in a sixth of its cages, at random. This is an ordered model of it."]}, "notes": ["Our DFT code calculated the response to a field and the vibrations at Γ by perturbation theory in HSEsol, for the relaxed crystal. The force constants come from a coarser k-mesh than usual, and are corrected by the change that r²SCAN shows between the two."], "caution": "Some of these results are doubtful; see the notes after them.", "values": {"electronic_permittivity": 2.6, "static_permittivity": null, "refractive_index": 1.613, "birefringence": 0.004, "lowest_optical_vibration_at_Γ_in_cm⁻¹": 15, "highest_vibration_at_Γ_without_the_longitudinal_shift_in_cm⁻¹": 946, "highest_vibration_at_Γ_with_the_longitudinal_shift_in_cm⁻¹": 948}, "structure": {"cell": {"a": 11.924, "c": 11.827}, "sites": [["Ca", "4e", 0, 0, 0.3216], ["Ca", "4f", 0, 0.5, 0.5139], ["Ca", "8g", 0.1118, 0.247, 0.1229], ["Ca", "8g", 0.1349, 0.7541, 0.6233], ["Al", "2a", 0, 0, 0], ["Al", "2c", 0, 0.5, 0.25], ["Al", "8g", 0.0166, 0.7692, 0.8568], ["Al", "8g", 0.0181, 0.7305, 0.3927], ["Al", "8g", 0.1259, 0.2503, 0.6257], ["O", "2b", 0, 0, 0.5], ["O", "8g", 0.035, 0.1914, 0.7231], ["O", "8g", 0.0369, 0.3087, 0.5254], ["O", "8g", 0.0584, 0.5971, 0.3413], ["O", "8g", 0.0602, 0.8933, 0.9208], ["O", "8g", 0.0675, 0.3182, 0.9366], ["O", "8g", 0.0694, 0.1937, 0.3069], ["O", "8g", 0.1476, 0.7117, 0.8155], ["O", "8g", 0.1537, 0.7793, 0.4279]], "relaxed_in": "HSEsol", "starting_structure": "a calculated one from the Alexandria database"}, "notes_on_the_results": {"notes": ["Electronic permittivity ε∞, with the ions held: 2.60 in the plane of a and b and 2.61 along c, with a mean of 2.60. Well below the gap and above the vibrations, the mean gives a refractive index of 1.613, and the birefringence is 0.004, with the higher index for a field along c.", "Born charges in e, as means over directions, with their range over an element's sites: Ca +2.17 to +2.26, Al +2.43 to +2.55, O −2.17 to −1.82.", "The static permittivity is too unsure to count as a result. A polar vibration, at 15 cm⁻¹, is too near zero to tell whether the crystal would distort, since for such a vibration a real frequency under 31 cm⁻¹ can't be told from an imaginary one. As calculated, the static permittivity would be 94.6 in the plane of a and b and 6.65 along c, with a mean of 65.3. The polar vibrations' mean frequency, weighted by what each adds and taken over inverse squares, is only roughly 16 cm⁻¹.", "Optical vibrations at Γ, without the longitudinal shift, run from 15 to 946 cm⁻¹, and number 174. The lowest one's kinetic energy is 79% O and 17% Ca, and the highest one's 74% O and 26% Al. With the field that a long polar wave brings, the highest frequency in any direction is 948 cm⁻¹."], "on_the_method": {"caveats": ["The static permittivity is too unsure to count as a result. A polar vibration, at 15 cm⁻¹, is too near zero to tell whether the crystal would distort, since for such a vibration a real frequency under 31 cm⁻¹ can't be told from an imaginary one."]}}, "run_times": {"this_calculation": ["Our DFT code, HSEsol DFPT Γ-point phonons with their ground state (59 atoms, 4 k-points): 3.7 h on 32 vCPUs (Intel Xeon).", "Our DFT code, r²SCAN DFPT Γ-point phonons with their ground state, 2 runs (59 atoms): 79 s (4 k-points) and 4.2 min (3×3×3 k-mesh) on 16 vCPUs (AMD EPYC).", "Our DFT code, HSEsol single point (59 atoms, 2×2×2 k-mesh): 2.6 min on 16 vCPUs (AMD EPYC).", "Our DFT code, HSEsol DFPT permittivity and Born charges with their ground state (59 atoms, 2×2×2 k-mesh): 61 min on 32 vCPUs (Intel Xeon).", "Together these used 153 vCPU-hours."]}}